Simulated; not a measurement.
{"property": "how strain changes a hop's barrier", "host": "bcc Mo", "formula": "Mo", "defect": "Mn on a site of Mo paired with a vacancy of Mo", "symbol": "Mn_Mo–v_Mo", "method": "Plane-wave PAW DFT, in a supercell of 128 sites with 4×4×4 k-points, Methfessel–Paxton smearing of 0.2 eV and the defect's own symmetry, at 0 K and without vibrations, dispersion or spin–orbit coupling. The starts are the lowest form and the highest saddle of the lowest path for long-range travel that a search with elastic bands had found in r²SCAN, without strain and with an older build. That path keeps the vacancy within 4.5 Å of the guest. PBEsol relaxed the atoms to 0.005 eV/Å without strain, and to 0.01 at each strain of the series. The saddle, to twice those forces, came from a minimum-mode search on 2×2×2 k-points that tested its curvature and order once but not its ends, and was mostly followed by relaxations across that mode and our own Newton steps along it. r²SCAN and RPBE each moved the atoms again, without strain. Each method has its own lattice and elastic constants, and its cutoff's middle is 390 eV in PBEsol, 570 eV in r²SCAN and 390 eV in RPBE. Each relaxed cell was searched for lower electronic states of that symmetry. A strained one starts from the unstrained structure and magnetic order, so another form may come lower under strain. Dipoles come from the stress less the perfect supercell's, averaged over the defect's own symmetry.", "known_error": "This kind missed its check against measurements. The main methods missed five measured migration volumes, all small and four of them in metals, by 93% of their mean size on average, and one in its sign. PBEsol came within 15% on average of ten activation volumes of diffusion in Cu, Ag, Au and Al, but those are mostly the vacancy's formation. Five interstitials' anisotropies at rest in bcc metals came within 4% on average, though four were measured only as one range. No compound or saddle's anisotropy was checked. The k-mesh suits the barrier and the migration volume, in which its error mostly cancels, but is coarse for each state's own relaxation volume and dipole. ", "definitions": "Strain and stress are positive in tension. The conventional cell's a lies along x and its b in the plane of x and y, and tensors are listed as xx, yy, zz, yz, xz and xy. The elastic dipole is minus the formation energy's slope in the strain, with the atoms' chemical potentials fixed. The relaxation volume is that energy's slope in the pressure, where 1 Å³ is 6.24 meV/GPa. It's the crystal's change of volume at a fixed number of sites. An atom's listed neighbours are only its nearest, and may leave out bonds that are over about a tenth longer. So these volumes and the series leave out the new site that a vacancy's atom may take elsewhere, which its formation volume and enthalpy would include. The barrier is the saddle's energy over the lowest form's, which needn't lie beside it, and leaves out the defect's formation. The migration dipole is the saddle's less the mean over the lowest form's orientations, and a positive migration volume means that pressure raises the barrier. Under biaxial strain the crystal is a film on the named plane with a free face, and under uniaxial stress a bar along the named direction with free sides, both by linear elasticity. Slopes are for the printed orientation under each equivalent plane or direction. The series takes at each sign the one that lowers the energy most, as if the defect could turn, and does so for the form and the saddle separately, so it gives the easiest copy of this hop, which needn't be enough for long-range travel. The barrier's slopes hold only while a strain splits the lowest form's orientations by less than kT.", "notes": ["Another form lay within 0.15 eV of the lowest, and could fall below it under strain.", "In RPBE the program doubted the state or energy of the lowest form (unfinished_search).", "At a biaxial strain of -2% in PBEsol, the lowest form may have changed its form, as its spin moved.", "At some strains the program doubted the state or energy of the lowest form (unfinished_search).", "At a volume change of -1.5% in PBEsol, the saddle may have changed its form, as its spin moved.", "At a volume change of +1.5% in PBEsol, the saddle may have changed its form, as its spin moved.", "At a biaxial strain of -2% in PBEsol, the saddle may have changed its form, as its spin moved.", "At a biaxial strain of -1% in PBEsol, the saddle may have changed its form, as its spin moved.", "At a biaxial strain of +2% in PBEsol, the saddle may have changed its form, as its spin moved."], "host_crystal": {"space_group": "Im-3m", "a_b_c_Å": {"PBEsol": [3.13, 3.13, 3.13], "r²SCAN": [3.151, 3.151, 3.151], "RPBE": [3.175, 3.175, 3.175]}, "volume_per_atom_Å3": {"PBEsol": 15.33, "r²SCAN": 15.64, "RPBE": 16.0}, "bulk_modulus_GPa": {"PBEsol": 280, "r²SCAN": 272, "RPBE": 249}, "elastic_constants_in_PBEsol_GPa": {"C11": 498, "C12": 171, "C44": 106}}, "lowest_form": {"structure_in_PBEsol": {"point_group_within_0.04_Å": "3m", "in_words": "One Mn has 7 Mo at 2.68 to 2.69 Å, and lies on a site of Mo, which in the perfect crystal has 8 neighbours at a mean 2.71 Å. A site of Mo, which in the perfect crystal has 8 neighbours at a mean 2.71 Å, is empty, with 7 Mo at 2.65 to 2.69 Å and 1 Mn at 2.73 Å from its middle. The largest moments, in μB, are 1.98 on Mn.", "nearest_atoms_Å": ["Mn -0.79 -0.79 0.79", "Mo 2.30 -0.76 0.76", "Mo -0.76 2.30 0.76", "Mo -0.76 -0.76 -2.30", "Mo -2.33 -2.33 2.33", "Mo -2.33 -2.33 -0.78", "Mo 0.78 -2.33 2.33", "Mo -2.33 0.78 2.33", "Mo 2.34 -0.77 -2.34", "Mo -2.31 0.78 -0.78", "Mo 0.78 0.78 2.31", "Mo 2.34 2.34 0.77", "Mo 2.34 2.34 -2.34", "Mo 0.78 -2.31 -0.78", "Mo -0.77 2.34 -2.34"]}, "change_in_the_cell's_moment_μB": {"PBEsol": 1.8, "r²SCAN": 3.0, "RPBE": 2.5}, "guest's_moment_μB": {"PBEsol": 2.0, "r²SCAN": 3.4, "RPBE": 2.8}, "Bader_charges_and_volumes_in_PBEsol": "Mn +0.01 e and 13.4 Å³", "elastic_dipole_eV": {"PBEsol": [-16.2, -16.2, -16.2, -0.2, -0.2, 0.2], "r²SCAN": [-12.0, -12.0, -12.0, 0.3, 0.3, -0.3], "RPBE": [-12.5, -12.5, -12.5, 0.0, 0.0, 0.0]}, "relaxation_volume_Å3": {"PBEsol": -9.2, "r²SCAN": -7.1, "RPBE": -8.1}}, "saddle": {"structure_in_PBEsol": {"point_group_within_0.04_Å": "m", "in_words": "One Mn has 8 Mo at 2.62 to 2.77 Å, and lies on a site of Mo, which in the perfect crystal has 8 neighbours at a mean 2.71 Å. A site of Mo, which in the perfect crystal has 8 neighbours at a mean 2.71 Å, is empty, with 1 Mo at 1.68 Å, 6 Mo at 2.62 to 2.72 Å and 1 Mn at 2.77 Å from its middle. The host's other largest moves are Mo by 1.05 Å. The largest moments, in μB, are 1.18 on Mn.", "nearest_atoms_Å": ["Mn -0.79 -0.81 0.79", "Mo -0.22 1.69 0.22", "Mo 2.27 -0.70 0.74", "Mo -0.74 -0.70 -2.27", "Mo -2.33 -2.31 2.33", "Mo -2.33 -2.30 -0.78", "Mo 2.32 2.35 -2.32", "Mo 0.78 -2.27 -0.78", "Mo 0.78 -2.30 2.33", "Mo -2.29 0.81 2.29", "Mo 2.35 -0.75 -2.35", "Mo 2.35 2.39 0.78", "Mo -0.78 2.39 -2.35", "Mo -2.40 0.77 -0.81", "Mo 0.81 0.77 2.40"]}, "change_in_the_cell's_moment_μB": {"PBEsol": 0.9, "r²SCAN": 2.5, "RPBE": 1.8}, "guest's_moment_μB": {"PBEsol": 1.2, "r²SCAN": 3.1, "RPBE": 2.3}, "Bader_charges_and_volumes_in_PBEsol": "Mn -0.10 e and 12.8 Å³", "elastic_dipole_eV": {"PBEsol": [-18.2, -17.4, -18.2, -2.0, 2.3, 2.0], "r²SCAN": [-13.9, -11.7, -13.9, -1.9, 2.1, 1.9], "RPBE": [-14.2, -12.8, -14.2, -1.8, 2.0, 1.8]}, "relaxation_volume_Å3": {"PBEsol": -10.3, "r²SCAN": -7.7, "RPBE": -8.8}}, "hop": {"largest_moves_between_its_ends": "Mo by (1.6, -1.5, -1.6) Å", "barrier_eV": {"PBEsol": 1.14, "r²SCAN": 1.45, "RPBE": 1.18}, "migration_dipole_eV": {"PBEsol": [-2.0, -1.3, -2.0, -2.0, 2.3, 2.0], "r²SCAN": [-1.9, 0.3, -1.9, -1.9, 2.1, 1.9], "RPBE": [-1.7, -0.3, -1.7, -1.8, 2.0, 1.8]}, "migration_volume_Å3": {"PBEsol": -1.0, "r²SCAN": -0.7, "RPBE": -0.8}, "slopes_of_the_barrier": {"meV_per_%_of_biaxial_strain": {"(1 1 0), (0 1 -1)": {"PBEsol": 61, "r²SCAN": 55, "RPBE": 51}, "(1 -1 0), (0 1 1)": {"PBEsol": -17, "r²SCAN": -16, "RPBE": -16}, "(1 0 -1)": {"PBEsol": -30, "r²SCAN": -40, "RPBE": -32}, "(1 0 1)": {"PBEsol": 59, "r²SCAN": 38, "RPBE": 42}}, "meV_per_%_of_strain_under_uniaxial_stress": {"[1 0 0], [0 0 1]": {"PBEsol": 12, "r²SCAN": 15, "RPBE": 12}, "[0 1 0]": {"PBEsol": 2, "r²SCAN": -13, "RPBE": -5}}}, "classical_rates_with_an_assumed_prefactor_of_1e13_per_s": {"at_400_°C": {"log10_of_hops_per_s": {"PBEsol": 4.5, "r²SCAN": 2.1, "RPBE": 4.1}, "factor_at_1_GPa_of_pressure": {"PBEsol": 1.1, "r²SCAN": 1.1, "RPBE": 1.1}, "range_of_the_methods_in_decades": 2.4}}}, "agreement_of_the_methods": "Each of the defect's volumes and slopes has 3 methods. Of the 9 that aren't close to zero, they differ on the sign of 1 (the uniaxial slope for the barrier on [0 1 0]), and their range is a median 24% of the largest size.", "series_in_PBEsol": {"hydrostatic_pressure": {"volume_change_%": [-1.5, 0.0, 1.5], "pressure_GPa": [4.34, 0.0, -4.06], "lowest_form": {"mean_distance_from_Mn_to_its_7_nearest_Mo_Å": [2.665, 2.685, 2.705], "mean_distance_from_an_empty_site_of_Mo_to_its_neighbours_Å": [2.662, 2.679, 2.696]}, "saddle": {"mean_distance_from_Mn_to_its_8_nearest_Mo_Å": [2.659, 2.676, 2.693], "mean_distance_from_an_empty_site_of_Mo_to_its_neighbours_Å": [2.545, 2.558, 2.572]}, "barrier_eV": [1.112, 1.14, 1.165]}, "biaxial_strain_on_(1 1 0)_unless_another_is_named": {"strain_%": [-2.0, -1.0, 0.0, 1.0, 2.0], "stress_GPa": [-10.17, -4.84, 0.0, 4.36, 8.28], "volume_change_per_unit_strain": 1.09, "lowest_form": {"plane": ["(1 1 0)", "(1 1 0)", null, "(1 -1 0)", "(1 -1 0)"], "mean_distance_from_Mn_to_its_7_nearest_Mo_Å": [2.648, 2.667, 2.685, 2.696, 2.707], "mean_distance_from_an_empty_site_of_Mo_to_its_neighbours_Å": [2.655, 2.667, 2.679, 2.692, 2.704]}, "saddle": {"plane": ["(1 1 0)", "(1 1 0)", null, "(1 0 -1)", "(1 0 -1)"], "mean_distance_from_Mn_to_its_8_nearest_Mo_Å": [2.651, 2.664, 2.676, 2.691, 2.707], "mean_distance_from_an_empty_site_of_Mo_to_its_neighbours_Å": [2.538, 2.548, 2.558, 2.568, 2.577]}, "barrier_eV": [1.0, 1.076, 1.14, 1.107, 1.064]}, "uniaxial_stress_along_[1 0 0]_unless_another_is_named": {"strain_%": [-1.0, 0.0, 1.0], "stress_GPa": [-4.2, 0.0, 4.0], "volume_change_per_unit_strain": 0.49, "lowest_form": {"mean_distance_from_Mn_to_its_7_nearest_Mo_Å": [2.678, 2.685, 2.691], "mean_distance_from_an_empty_site_of_Mo_to_its_neighbours_Å": [2.674, 2.679, 2.685]}, "saddle": {"direction": ["[1 0 0]", null, "[0 1 0]"], "mean_distance_from_Mn_to_its_8_nearest_Mo_Å": [2.672, 2.676, 2.685], "mean_distance_from_an_empty_site_of_Mo_to_its_neighbours_Å": [2.553, 2.558, 2.562]}, "barrier_eV": [1.121, 1.14, 1.136]}}, "run_times": ["PBEsol relaxation and search for lower states of the perfect supercell, in the DFT code (128 atoms): 115 s on 32 vCPUs (AMD EPYC).", "PBEsol relaxation and search for lower states, in the DFT code (127 atoms): 603 s on 32 vCPUs (AMD EPYC).", "PBEsol relaxations and searches for lower states under strain of the perfect supercell, in the DFT code, 6 runs (128 atoms): 146 to 1,206 s each on 32 vCPUs (AMD EPYC).", "PBEsol relaxations and searches for lower states under strain, in the DFT code, 3 runs (127 atoms): 2,128 to 5,309 s each on 32 vCPUs (AMD EPYC).", "PBEsol saddle search, in the DFT code (127 atoms): 2,236 s on 32 vCPUs (AMD EPYC).", "PBEsol saddle search and search for lower states, in the DFT code (127 atoms): 1,691 s on 32 vCPUs (AMD EPYC).", "PBEsol saddle searches and searches for lower states under strain, in the DFT code, 3 runs (127 atoms): 3,398 to 7,056 s each on 32 vCPUs (AMD EPYC, Intel Xeon).", "PBEsol saddle searches and searches for lower states under strain, in the DFT code, in which at least one calculation stopped for want of memory, 2 runs (127 atoms): 567 to 683 s each on 32 vCPUs (AMD EPYC, Intel Xeon).", "r²SCAN relaxation and search for lower states of the perfect supercell, in the DFT code (128 atoms): 108 s on 32 vCPUs (AMD EPYC).", "r²SCAN relaxation and search for lower states, in the DFT code (127 atoms): 1,078 s on 32 vCPUs (AMD EPYC).", "r²SCAN saddle search and search for lower states, in the DFT code, in which at least one calculation stopped for want of memory (127 atoms): 1,684 s on 32 vCPUs (AMD EPYC).", "r²SCAN saddle search and search for lower states, in the DFT code (127 atoms): 4,276 s on 32 vCPUs (Intel Xeon).", "RPBE relaxation and search for lower states of the perfect supercell, in the DFT code (128 atoms): 49 s on 32 vCPUs (AMD EPYC).", "RPBE relaxation and search for lower states, in the DFT code (127 atoms): 1,139 s on 32 vCPUs (Intel Xeon).", "RPBE saddle search and search for lower states, in the DFT code (127 atoms): 1,569 s on 32 vCPUs (AMD EPYC)."]}